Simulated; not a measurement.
{"formula": "Sc2W3O12", "space_group": "Pbcn", "property": "phonon spectrum", "method": {"name": "harmonic phonons by finite displacements in r²SCAN", "program": "The DFT code for the forces and phonopy 4.13 for the interpolation, with our own scripts for the force constants and sums", "known_error": "In our tests of r²SCAN on insulators without moments, the highest optical frequency at Γ, without any longitudinal shift, was typically 1.3% from the measured one (91 crystals) and the entropy at 298 K 1.2% (62), with nine in ten within about 6 and 4%, but one soft polar mode was 30% too low."}, "notes": ["The force constants are from frozen waves at 8 distinct wavevectors, on a superlattice that is at least 19 Å across.", "The LO–TO splitting is from Born charges and ε∞ found by perturbation theory with r²SCAN.", "The sums over the modes are given whether or not the crystal survives to each temperature, and leave out anharmonicity and thermal expansion.", "An instability between the calculated wavevectors could be missed, as could a weak one to a uniform strain.", "The Debye temperature is that of a Debye spectrum with the same mean frequency, and can lie far from the usual one, which rests on the sound waves.", "The dispersion's lines are in the reciprocal axes of the conventional cell, and run from Γ up to the wave that doubles the primitive cell. A point with * is interpolated, which is least sure for the lowest branches, and can make a real mode imaginary. At ζ = 0 the longitudinal modes have their shift for that direction. Only the lowest and the highest modes are listed, and … stands for the rest.", "Wavevectors q are in the reciprocal axes of the conventional cell.", "The values leave out spin–orbit coupling.", "The remaining notes are on the crystal's structure and ground state.", "In a wide-gap oxide of Ti, V, Nb, Ta, Mo or W, the gap in r²SCAN is typically 0 to 15% below the measured edge of absorption, by our tests."], "caution": "Some of these results are doubtful; see the notes after them.", "values": {"has_imaginary_modes": null, "highest_frequency_cm-1": 1031, "optical_frequencies_at_gamma_cm-1": [28, 38, 43, 45, 46, 51, 52, 52, 53, 53, 56, 63, 64, 65, 70, 72, 73, 73, 73, 74, 78, 79, 83, 84, 84, 84, 90, 91, 93, 94, 94, 94, 95, 96, 99, 100, 106, 112, 112, 119, 120, 131, 131, 133, 136, 136, 142, 145, 154, 154, 157, 159, 162, 163, 164, 167, 173, 176, 189, 192, 193, 197, 201, 202, 204, 204, 206, 207, 207, 243, 244, 250, 250, 250, 252, 256, 256, 259, 263, 264, 267, 268, 268, 269, 273, 274, 275, 276, 279, 280, 282, 283, 285, 286, 287, 288, 288, 289, 293, 294, 296, 299, 300, 304, 306, 308, 308, 311, 311, 314, 314, 314, 316, 320, 323, 324, 326, 328, 330, 331, 333, 335, 336, 336, 339, 341, 344, 345, 350, 351, 353, 353, 354, 359, 359, 361, 362, 362, 365, 366, 367, 367, 368, 369, 380, 385, 386, 389, 389, 399, 399, 413, 417, 821, 823, 826, 826, 826, 826, 828, 828, 828, 830, 830, 830, 832, 835, 835, 835, 837, 837, 838, 838, 839, 839, 840, 840, 841, 842, 842, 843, 846, 962, 977, 985, 985, 996, 998, 1006, 1011, 1012, 1013, 1013, 1013, 1015, 1016, 1021, 1021, 1024, 1027, 1031], "frequencies_at_zone_boundary_cm-1": {"q = (1/2, 1/2, 0)": [17, 17, 20, 20, 44, 44, 48, 48, 54, 54, 55, 55, 57, 57, 58, 58, 65, 65, 73, 73, 77, 77, 78, 78, 82, 82, 88, 88, 89, 89, 99, 99, 100, 100, 104, 104, 108, 108, 115, 115, 121, 121, 124, 124, 128, 128, 135, 135, 136, 136, 142, 142, 153, 153, 157, 157, 164, 164, 168, 168, 170, 170, 179, 179, 191, 191, 196, 196, 201, 201, 201, 201, 248, 248, 253, 253, 256, 256, 259, 259, 261, 261, 267, 267, 269, 269, 272, 272, 273, 273, 275, 275, 280, 280, 283, 283, 286, 286, 289, 289, 298, 298, 300, 300, 301, 301, 303, 303, 311, 311, 312, 312, 318, 318, 323, 323, 324, 324, 331, 331, 332, 332, 335, 335, 336, 336, 339, 339, 343, 343, 348, 348, 349, 349, 355, 355, 358, 358, 360, 360, 365, 365, 366, 366, 376, 376, 379, 379, 385, 385, 390, 390, 407, 407, 408, 408, 824, 824, 824, 824, 826, 826, 830, 830, 830, 830, 830, 830, 832, 832, 836, 836, 837, 837, 839, 839, 840, 840, 840, 840, 842, 842, 843, 843, 977, 977, 979, 979, 989, 989, 995, 995, 1012, 1012, 1014, 1014, 1015, 1015, 1020, 1020, 1025, 1025, 1027, 1027], "q = (1/2, 0, 1/2)": [20, 20, 20, 20, 45, 45, 45, 45, 53, 53, 53, 53, 57, 57, 57, 57, 70, 70, 70, 70, 83, 83, 83, 83, 84, 84, 84, 84, 90, 90, 90, 90, 100, 100, 100, 100, 114, 114, 114, 114, 119, 119, 119, 119, 128, 128, 128, 128, 140, 140, 140, 140, 156, 156, 156, 156, 170, 170, 170, 170, 174, 174, 174, 174, 192, 192, 192, 192, 206, 206, 206, 206, 253, 253, 253, 253, 257, 257, 257, 257, 263, 263, 263, 263, 269, 269, 269, 269, 274, 274, 274, 274, 285, 285, 285, 285, 291, 291, 291, 291, 297, 297, 297, 297, 302, 302, 302, 302, 309, 309, 309, 309, 316, 316, 316, 316, 323, 323, 323, 323, 330, 330, 330, 330, 340, 340, 340, 340, 344, 344, 344, 344, 353, 353, 353, 353, 363, 363, 363, 363, 367, 367, 367, 367, 378, 378, 378, 378, 388, 388, 388, 388, 409, 409, 409, 409, 826, 826, 826, 826, 828, 828, 828, 828, 829, 829, 829, 829, 834, 834, 834, 834, 836, 836, 836, 836, 840, 840, 840, 840, 843, 843, 843, 843, 977, 977, 977, 977, 992, 992, 992, 992, 1011, 1011, 1011, 1011, 1018, 1018, 1018, 1018, 1027, 1027, 1027, 1027], "q = (1/2, 0, 0)": [24, 24, 25, 25, 37, 37, 46, 46, 47, 47, 55, 55, 63, 63, 63, 63, 68, 68, 72, 72, 75, 75, 76, 76, 78, 78, 83, 83, 85, 85, 91, 91, 93, 93, 95, 95, 108, 108, 108, 108, 112, 112, 118, 118, 122, 122, 134, 134, 140, 140, 149, 149, 152, 152, 162, 162, 164, 164, 175, 175, 182, 182, 187, 187, 198, 198, 199, 199, 204, 204, 207, 207, 248, 248, 248, 248, 252, 252, 257, 257, 264, 264, 266, 266, 268, 268, 269, 269, 273, 273, 279, 279, 280, 280, 285, 285, 285, 285, 290, 290, 295, 295, 297, 297, 301, 301, 306, 306, 311, 311, 313, 313, 315, 315, 318, 318, 321, 321, 325, 325, 332, 332, 333, 333, 340, 340, 340, 340, 343, 343, 344, 344, 353, 353, 358, 358, 359, 359, 359, 359, 363, 363, 365, 365, 366, 366, 378, 378, 383, 383, 396, 396, 408, 408, 415, 415, 822, 822, 826, 826, 827, 827, 828, 828, 828, 828, 830, 830, 835, 835, 836, 836, 837, 837, 838, 838, 840, 840, 841, 841, 843, 843, 843, 843, 959, 959, 985, 985, 992, 992, 1001, 1001, 1013, 1013, 1014, 1014, 1017, 1017, 1017, 1017, 1023, 1023, 1029, 1029], "q = (0, 0, 1/2)": [25, 25, 39, 39, 42, 42, 46, 46, 50, 50, 54, 54, 59, 59, 59, 59, 63, 63, 66, 66, 75, 75, 78, 78, 81, 81, 83, 83, 86, 86, 87, 87, 99, 99, 109, 109, 111, 111, 111, 111, 118, 118, 122, 122, 131, 131, 137, 137, 140, 140, 145, 145, 147, 147, 157, 157, 160, 160, 166, 166, 176, 176, 182, 182, 192, 192, 196, 196, 202, 202, 214, 214, 250, 250, 254, 254, 258, 258, 259, 259, 261, 261, 263, 263, 268, 268, 271, 271, 275, 275, 277, 277, 281, 281, 285, 285, 286, 286, 287, 287, 298, 298, 299, 299, 302, 302, 305, 305, 306, 306, 310, 310, 313, 313, 315, 315, 321, 321, 324, 324, 329, 329, 332, 332, 338, 338, 339, 339, 342, 342, 345, 345, 350, 350, 354, 354, 363, 363, 363, 363, 365, 365, 370, 370, 375, 375, 385, 385, 389, 389, 395, 395, 397, 397, 413, 413, 825, 825, 827, 827, 828, 828, 828, 828, 828, 828, 832, 832, 833, 833, 834, 834, 835, 835, 838, 838, 839, 839, 841, 841, 842, 842, 844, 844, 973, 973, 980, 980, 985, 985, 999, 999, 1011, 1011, 1013, 1013, 1018, 1018, 1018, 1018, 1023, 1023, 1029, 1029], "q = (0, 1/2, 0)": [26, 26, 32, 32, 36, 36, 43, 43, 50, 50, 51, 51, 57, 57, 66, 66, 67, 67, 72, 72, 72, 72, 75, 75, 82, 82, 84, 84, 88, 88, 92, 92, 97, 97, 98, 98, 114, 114, 116, 116, 121, 121, 123, 123, 130, 130, 138, 138, 138, 138, 142, 142, 158, 158, 159, 159, 163, 163, 166, 166, 167, 167, 178, 178, 193, 193, 195, 195, 201, 201, 212, 212, 238, 238, 249, 249, 259, 259, 262, 262, 263, 263, 267, 267, 270, 270, 273, 273, 273, 273, 276, 276, 279, 279, 284, 284, 285, 285, 291, 291, 296, 296, 298, 298, 298, 298, 306, 306, 311, 311, 313, 313, 316, 316, 320, 320, 323, 323, 326, 326, 332, 332, 333, 333, 337, 337, 338, 338, 339, 339, 345, 345, 348, 348, 355, 355, 356, 356, 363, 363, 366, 366, 371, 371, 373, 373, 382, 382, 388, 388, 396, 396, 399, 399, 412, 412, 824, 824, 825, 825, 825, 825, 830, 830, 830, 830, 831, 831, 833, 833, 835, 835, 836, 836, 838, 838, 839, 839, 840, 840, 842, 842, 845, 845, 979, 979, 980, 980, 981, 981, 1002, 1002, 1011, 1011, 1013, 1013, 1016, 1016, 1020, 1020, 1023, 1023, 1028, 1028], "q = (1/2, 1/2, 1/2)": [33, 33, 33, 33, 42, 42, 42, 42, 45, 45, 45, 45, 56, 56, 56, 56, 66, 66, 66, 66, 75, 75, 75, 75, 84, 84, 84, 84, 90, 90, 90, 90, 97, 97, 97, 97, 111, 111, 111, 111, 125, 125, 125, 125, 130, 130, 130, 130, 143, 143, 143, 143, 150, 150, 150, 150, 162, 162, 162, 162, 190, 190, 190, 190, 202, 202, 202, 202, 205, 205, 205, 205, 243, 243, 243, 243, 252, 252, 252, 252, 264, 264, 264, 264, 271, 271, 271, 271, 274, 274, 274, 274, 284, 284, 284, 284, 288, 288, 288, 288, 300, 300, 300, 300, 304, 304, 304, 304, 309, 309, 309, 309, 316, 316, 316, 316, 320, 320, 320, 320, 330, 330, 330, 330, 339, 339, 339, 339, 343, 343, 343, 343, 354, 354, 354, 354, 356, 356, 356, 356, 362, 362, 362, 362, 372, 372, 372, 372, 394, 394, 394, 394, 415, 415, 415, 415, 826, 826, 826, 826, 827, 827, 827, 827, 830, 830, 830, 830, 833, 833, 833, 833, 838, 838, 838, 838, 840, 840, 840, 840, 843, 843, 843, 843, 982, 982, 982, 982, 986, 986, 986, 986, 1011, 1011, 1011, 1011, 1022, 1022, 1022, 1022, 1025, 1025, 1025, 1025], "q = (0, 1/2, 1/2)": [39, 39, 39, 39, 46, 46, 46, 46, 50, 50, 50, 50, 54, 54, 54, 54, 59, 59, 59, 59, 71, 71, 71, 71, 80, 80, 80, 80, 89, 89, 89, 89, 98, 98, 98, 98, 109, 109, 109, 109, 120, 120, 120, 120, 136, 136, 136, 136, 142, 142, 142, 142, 148, 148, 148, 148, 169, 169, 169, 169, 188, 188, 188, 188, 204, 204, 204, 204, 207, 207, 207, 207, 241, 241, 241, 241, 254, 254, 254, 254, 262, 262, 262, 262, 270, 270, 270, 270, 276, 276, 276, 276, 284, 284, 284, 284, 288, 288, 288, 288, 298, 298, 298, 298, 305, 305, 305, 305, 310, 310, 310, 310, 315, 315, 315, 315, 320, 320, 320, 320, 326, 326, 326, 326, 337, 337, 337, 337, 344, 344, 344, 344, 353, 353, 353, 353, 357, 357, 357, 357, 364, 364, 364, 364, 373, 373, 373, 373, 397, 397, 397, 397, 414, 414, 414, 414, 826, 826, 826, 826, 828, 828, 828, 828, 830, 830, 830, 830, 833, 833, 833, 833, 838, 838, 838, 838, 839, 839, 839, 839, 844, 844, 844, 844, 978, 978, 978, 978, 989, 989, 989, 989, 1012, 1012, 1012, 1012, 1020, 1020, 1020, 1020, 1025, 1025, 1025, 1025]}, "dispersion_cm-1": {"(ζ, 0, 0)": {"ζ = 0": [0, 0, 0, 28, 38, 43, 45, 46, 51, 52, 53, 53, 53, 56, 64, 64, 65, 70, "…", 1021, 1021, 1024, 1027, 1031], "ζ = 1/4*": [12, 13, 20, 34, 37, 37, 45, 47, 48, 50, 54, 56, 60, 60, 62, "…", 1020, 1022, 1024, 1028, 1031], "ζ = 1/2": [24, 24, 25, 25, 37, 37, 47, 47, 47, 47, 55, 55, 63, 63, 63, 63, 68, 68, 72, 72, 75, 75, 76, 76, 78, 78, 83, 83, 85, 85, 91, 91, "…", 1014, 1014, 1017, 1017, 1017, 1017, 1023, 1023, 1029, 1029]}, "(0, ζ, 0)": {"ζ = 0": [0, 0, 0, 28, 38, 43, 45, 46, 51, 52, 53, 53, 53, 56, 63, 64, 65, "…", 1021, 1023, 1024, 1027, 1031], "ζ = 1/4*": [18, 22, 33, 37, 38, 38, 39, 45, 46, 46, 48, 53, 56, 57, 61, "…", 1022, 1023, 1023, 1026, 1030], "ζ = 1/2": [26, 26, 32, 32, 36, 36, 43, 43, 50, 50, 51, 51, 57, 57, 66, 66, 67, 67, 72, 72, 72, 72, 75, 75, 82, 82, 84, 84, 88, 88, "…", 1013, 1013, 1017, 1017, 1020, 1020, 1023, 1023, 1028, 1028]}, "(0, 0, ζ)": {"ζ = 0": [0, 0, 0, 28, 38, 43, 45, 46, 51, 52, 53, 53, 54, 56, 63, 64, 65, "…", 1021, 1021, 1024, 1027, 1031], "ζ = 1/4*": [16, 23, 33, 36, 37, 43, 44, 46, 50, 52, 52, 53, 56, 56, 58, "…", 1020, 1020, 1026, 1026, 1031], "ζ = 1/2": [25, 25, 39, 39, 42, 42, 46, 46, 50, 50, 55, 55, 59, 59, 59, 59, 63, 63, 66, 66, 75, 75, 78, 78, 81, 81, 83, 83, 86, 86, "…", 1013, 1013, 1018, 1018, 1018, 1018, 1023, 1023, 1029, 1029]}}, "density_of_states": {"bin_width_cm-1": 100, "percent_of_modes": [17, 16, 18, 24, 2, 0, 0, 0, 14, 4, 6]}, "mean_frequency_cm-1": 384, "mean_frequency_by_element_cm-1": {"Sc": 280, "W": 204, "O": 446}, "debye_temperature_of_the_mean_frequency_K": 736, "widest_gap_cm-1": 400, "branch_groups": [{"branches": 72, "range_cm-1": [0, 217], "kinetic_energy_percent": {"O": 57, "W": 37}}, {"branches": 84, "range_cm-1": [238, 421], "kinetic_energy_percent": {"O": 70, "Sc": 23}}, {"branches": 28, "range_cm-1": [821, 846], "kinetic_energy_percent": {"O": 89, "W": 11}}, {"branches": 20, "range_cm-1": [956, 1031], "kinetic_energy_percent": {"O": 96}}], "zero_point_energy_meV_per_atom": 71.3, "vibrational_free_energy_meV_per_atom": {"50 K": 71, "100 K": 68, "200 K": 56, "298 K": 36, "600 K": -61, "1000 K": -242}, "vibrational_entropy_J_per_K_mol_atoms": {"50 K": 2.9, "100 K": 7.5, "200 K": 16.2, "298 K": 22.9, "600 K": 37.4, "1000 K": 49.3}, "isochoric_heat_capacity_J_per_K_mol_atoms": {"50 K": 4.5, "100 K": 9.4, "200 K": 15.4, "298 K": 18.5, "600 K": 22.5, "1000 K": 24.0}, "isochoric_specific_heat_at_298_K_J_per_g_K": 0.377, "mean_on_site_force_constant_N_per_m": {"Sc": 237, "W": 1094, "O": 286}, "rms_displacement_along_one_axis_at_298_K_Å": null, "rms_displacement_along_one_axis_at_0_K_Å": null, "rms_displacement_by_axis_at_298_K_Å": null}, "structure": {"cell": {"a": 13.365, "b": 9.621, "c": 9.718}, "sites": [["Sc", "8d", 0.119, 0.2493, 0.0342], ["W", "4c", 0, 0.9755, 0.25], ["W", "8d", 0.1444, 0.3959, 0.3809], ["O", "8d", 0.0275, 0.3216, 0.4247], ["O", "8d", 0.0604, 0.1301, 0.8742], ["O", "8d", 0.0904, 0.0828, 0.1689], ["O", "8d", 0.1397, 0.4219, 0.9081], ["O", "8d", 0.1692, 0.3634, 0.2044], ["O", "8d", 0.2392, 0.3212, 0.4853]], "relaxed_in": "r²SCAN", "starting_structure": "a measured one from the Crystallography Open Database"}, "ground_state": {"method": "r²SCAN", "program": "dft", "energy_above_hull_meV_per_atom": 0, "magnetic_order": "none"}, "notes_on_the_results": {"notes": ["The optical frequencies at Γ are without the shift of the longitudinal modes, which takes none above the highest.", "The zone's boundary is listed only where a wave doubles the cell. The softest mode there has 47% of its kinetic energy on O and 46% on W. O moves furthest.", "A mode at Γ or on the zone's boundary is too soft, beside the calculation's noise, to be sure of its frequency or that it's real, so the displacements are unsettled and may be far off, and the sums at 50 to 200 K are less sure than the rest."]}, "run_times": {"this_property": ["r²SCAN single point, 235 runs: from 36 s (68 atoms, 16 k-points) to 2.9 min (136 atoms, 8 k-points) on 16 vCPUs (AMD EPYC), summing to 6.2 h.", "r²SCAN DFPT permittivity and Born charges with their ground state (68 atoms, 8 k-points, further k-points of its own for the field's response): 2.1 min on 16 vCPUs (AMD EPYC).", "phonopy, phonon spectrum and thermal properties from given force constants (68 atoms): 18 s on 4 vCPUs (AMD EPYC).", "phonopy, phonon density of states from given force constants (68 atoms): 5 s on 4 vCPUs (AMD EPYC).", "phonopy, phonon dispersion from given force constants (68 atoms): 4 s on 4 vCPUs (AMD EPYC).", "Together these used 99 vCPU-hours."]}}